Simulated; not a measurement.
{"formula": "Rb2PuO2Cl4", "space_group": "C2/m", "property": "electronic permittivity and Born charges", "method": {"name": "HSE06 perturbation theory, with the ions held, on the structure from r²SCAN+rVV10, in its magnetic order", "program": "dft", "known_error": "In our tests of HSE06 on 15 magnetic insulators, beside four in which it gave no value or didn't finish, the electronic permittivity was typically 6% from the measured one, and no crystal's mean error was much over 10%, except in two compounds of Eu, whose values were 20 and 51% too high."}, "notes": ["The indices and the reflectance, at normal incidence, hold well below the gap and above the vibrations, and the polarisability is by Clausius and Mossotti's relation. A single permittivity is a mean over directions, and the single index and the reflectance follow from the mean electronic permittivity. The principal indices are listed lowest first, and the birefringence is their spread.", "Tensors have x along a and y in the plane of a and b, and a Born tensor is that of the atom at its site's listed position, with a row for each direction of the field.", "The structure's stability wasn't tested in HSE06.", "The values leave out spin–orbit coupling.", "The remaining notes are on the crystal's structure and ground state.", "A partly filled 5f shell has several states in r²SCAN, and a calculation can end in one that is up to 0.1 eV per atom above the lowest, with another gap and another ranking of the magnetic orders.", "r²SCAN puts the filled 5f levels of plutonium too high and the empty ones too low, so the real gap may be much wider than r²SCAN's, as it was by 1.5 to 2 eV in our tests of three dioxides.", "r²SCAN+rVV10 can choose the wrong magnetic order, or give one to a crystal that really has none."], "caution": "Some of these results are doubtful; see the notes after them.", "structure": {"cell": {"a": 11.221, "b": 7.511, "c": 5.533, "beta": 98.17}, "sites": [["Rb", "4i", 0.3407, 0, 0.695], ["Pu", "2a", 0, 0, 0], ["O", "4i", 0.1174, 0, 0.2428], ["Cl", "8j", 0.1079, 0.2582, 0.7826]], "relaxed_in": "r²SCAN+rVV10", "starting_structure": "a measured one from the Crystallography Open Database"}, "values": {"electronic_permittivity": 2.77, "refractive_index": 1.66, "principal_refractive_indices": [1.604, 1.675, 1.713], "birefringence": 0.109, "reflectance_below_the_gap": 0.062, "electronic_polarisability_Å3_per_formula_unit": 20.5, "electronic_permittivity_tensor": [[2.7, 0, -0.12], [0, 2.93, 0], [-0.12, 0, 2.67]], "born_charges_e": [{"site": "Rb", "mean": 1.3, "tensor": [[1.32, 0, -0.03], [0, 1.28, 0], [-0.01, 0, 1.3]]}, {"site": "Pu", "mean": 3.7, "tensor": [[3.63, 0, 0.31], [0, 3.8, 0], [0.23, 0, 3.68]]}, {"site": "O", "mean": -0.95, "tensor": [[-1.12, 0, -0.81], [0, -0.4, 0], [-0.82, 0, -1.33]]}, {"site": "Cl", "mean": -1.1, "tensor": [[-1.01, -0.35, 0.34], [-0.4, -1.39, 0.38], [0.36, 0.34, -0.91]]}]}, "ground_state": {"method": "r²SCAN+rVV10", "program": "dft", "energy_above_hull_meV_per_atom": 0, "magnetic_order": "antiferromagnetic"}, "notes_on_the_results": {"notes": ["Where the gap without exact exchange is narrow or closed, as it is here, HSE06's electronic permittivity can be far off.", "The remaining notes are on the crystal's structure and ground state.", "The ground state's moments on plutonium are the spins alone, without the orbital moments that spin–orbit coupling brings. The real moments on plutonium, and their order, may be quite different, or they may vanish."]}, "run_times": {"this_property": ["HSE06 single point (18 atoms, 18 k-points, spin-polarised): 6.8 min on 16 vCPUs (AMD EPYC).", "HSE06 DFPT permittivity and Born charges with their ground state (18 atoms, 18 k-points, spin-polarised): 19 min on 32 vCPUs (AMD EPYC).", "Together these used 12 vCPU-hours."]}}